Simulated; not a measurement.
{"formula": "La5BiS4", "space_group": "C2/m", "property": "optical response and colour of a metal", "method": {"name": "r²SCAN+rVV10", "program": "dft", "known_error": "In our tests on 21 metals, its reflectance near 633 nm missed the measured one by 4 percentage points in the median, but by 19 to 28 in copper, TiN and AuAl₂, and in an earlier test by 38 in VN."}, "notes": ["The spectrum is that of independent particles, without local fields or spin–orbit coupling. The free electrons' damping isn't calculated, but taken as 0.1 eV. The transitions between bands are smeared by 0.1 eV, and their lifetimes, which would smooth peaks and dips, are left out.", "A reflectance is a flat surface's at normal incidence, and the colour is that of its mirror reflection in daylight. They and ε are means over polarisations. The film is free-standing and has that mean ε, and the sunlight is AM1.5G. The sphere is far smaller than the wavelength, and a value for a range is a mean over photon energy. The dip is the lowest clear local minimum from 390 to 750 nm, and its place is only rough.", "r²SCAN+rVV10 misplaces the f levels of La, so the transitions from or to them are unreliable.", "The lowest plasmon is taken as the first energy at which ε₁ rises through zero with an ε₂ under 2, or under 5 if that zero is sharp. The strongest peak of energy loss can lie far higher. Over 8 eV ε₁ often grazes zero, so the plasmon can be many eV wide, and another zero could have counted. Its energy hasn't been tested against measurement."], "structure": {"cell": {"a": 14.065, "b": 4.266, "c": 10.443, "beta": 119.32}, "sites": [["La", "2a", 0, 0, 0], ["La", "4i", 0.2069, 0, 0.8176], ["La", "4i", 0.39, 0, 0.6125], ["Bi", "2c", 0, 0, 0.5], ["S", "4i", 0.2044, 0, 0.2924], ["S", "4i", 0.4062, 0, 0.1034]], "relaxed_in": "r²SCAN+rVV10", "starting_structure": "a calculated one from the Alexandria database"}, "values": {"unscreened_plasma_energy_of_free_electrons_eV": 3.63, "least_unscreened_plasma_energy_over_polarisations_eV": 3.26, "polarisation_of_plasmon_and_onset": "in the direction in which the crystal conducts best", "lowest_plasmon_eV": 11.69, "interband_onset_eV": null, "reflectance_percent": {"450 nm": 25, "550 nm": 22, "633 nm": 18, "650 nm": 20}, "permittivity_at_633_nm": {"ε1": 1.5, "ε2": 3.1}, "dip_in_reflectance": {"wavelength_nm": 610, "reflectance_percent": 17}, "interband_ε2": {"0.5 eV": 50, "0.75 eV": 15, "1 eV": 6.9, "1.25 eV": 4.0, "1.5 eV": 3.4, "2 eV": 3.0, "3 eV": 4.8, "5 eV": 5.5}, "colour_CIELAB": {"L*": 54, "a*": -7, "b*": -6, "C*": 9}, "sunlight_absorbed_by_an_opaque_piece_percent": 53, "daylight_through_a_10_nm_film_percent": 64, "width_of_hyperbolic_range_eV": 0.0, "absorption_of_a_small_sphere_in_water_um2_per_um3": {"400 to 700 nm": 20, "700 to 1350 nm": 22}, "mean_interband_ε2_from_800_to_2500_nm": 12}, "ground_state": {"method": "r²SCAN+rVV10", "program": "dft", "energy_above_hull_meV_per_atom": 59, "magnetic_order": "none"}, "notes_on_the_results": {"notes": ["The free electrons' plasma energy is 3.63 eV (3.8 along b, 3.8 at 7° from a and 3.3 nearly perpendicular to the ab plane). The plasmon is given for light polarised in the direction in which the crystal conducts best. That polarisation's ε₁ first rises through zero at 1.83 eV, but with an ε₂ of 3.5 that is too damped to count as a plasmon. With such a loss a zero counts only if its width is under a fifth of its energy, and this one's width is 0.81 eV. The lowest zero that is sharp, or has little loss, is the plasmon at 11.69 eV.", "Up to 8 eV, the mean ε₂ of the transitions between bands has local peaks of 5.8 at 2.5 eV, 5.8 at 3.9 eV and 9.5 at 5.8 eV. For light polarised in the direction in which the crystal conducts best, the ε₂ of the transitions between bands is already over 1 at 0.3 eV, the lowest energy that is looked at, so no onset is given. A clear window, in which it stays under 1 just above the plasmon, is looked for only where the plasmon lies under 5 eV.", "At 633 nm, depending on the polarisation, the reflectance runs from 15 to 21%, a contrast of 6 points.", "Between 0.5 and 5 eV, a small sphere of it in water absorbs with its most prominent peak at 1.53 eV, where its cross-section for each volume is 43 μm² per μm³ and ε is −2.8 + 3.2i for the polarisation that absorbs most. The sphere's plasmon needs ε₁ near −3.5 and a small ε₂.", "From 6.24 eV to 6.51 eV, ε₁ is negative for one polarisation and positive for another, and that is the widest of several such stretches. But to count as hyperbolic it has to be larger in size than ε₂ in both, and no such range is 0.05 eV wide. Within that stretch it comes nearest at 6.32 eV, where ε is −0.25 + 7.2i at 55° from c and 0.55 + 8.2i along b."]}, "run_times": {"this_property": ["r²SCAN+rVV10 single point with independent-particle optics (10 atoms, 240 k-points, 184 bands, k·p interpolation between the k-points): 49 s on 16 vCPUs (AMD EPYC)."]}}